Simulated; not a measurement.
{"series": "XPS lines: F in place of O, in a stack of orthorhombic Hf₀.₅Zr₀.₅O₂ between W(001) electrodes with 6.0 more O per nm², by its depth", "what_changes": "its depth. The atom with the hole differs too, as each member says", "about": "These values are gathered from the members' own records, and the series may have further members that aren't given here. A pair of members is compared in the methods that have both. The methods disagree on it if two put it in opposite orders, each by more than any stated margin, and it's otherwise too close to tell if one is within that margin. Signs are counted likewise. A percentage is null where the mean size is within the margin. Agreement between methods doesn't show that they're right.", "quantities": [{"quantity": "the added atom's F 1s binding energy from the Fermi level, in eV", "methods_and_checks": ["XPS binding energies by ΔSCF in VASP 6.6.1, with plane waves to 420 eV and PAW potentials, in the meta-GGA r²SCAN, the meta-GGA LAK and the GGA PBEsol, each self-consistent. A binding energy is the total energy with one core electron taken from one atom, less the ground state's, with the atoms held. The valence electrons relax about the hole. The hole is spherical and has no spin, and the other core electrons are frozen, so there are no multiplets, spin–orbit splittings, satellites or widths. The structures were relaxed beforehand in our DFT code's r²SCAN. The runs have the one k-point (¼, ¼, 0), 0.2 eV of Gaussian smearing and no spin. The electron goes to the Fermi level, so the cell stays neutral. The hole's periodic images are removed by this study's own model of a Gaussian charge between grounded plates, with the oxide's calculated optical permittivity. The metal's electrons screen the hole, partly on its own atom, whose gain is counted in the bands within about 1 eV of the Fermi level. Holes are made only in the metal and within about 5.5 Å of it, since in so small a cell a further one and its images can pull the oxide's conduction band down to the Fermi level. The defect has the lowest form that a search found near its site, from starts that were built by rule or proposed by learned potentials. It's named as it was built, and its bonds show what it became. Only a few of the added and near atoms have a hole. Most near ones were picked for a bond to an added atom or for the largest change of their potential in our DFT code, so they aren't typical. The Fermi level sets its charge. Its own images are removed by that model too, with the static permittivity and a charge that is fitted to the far atoms' levels. Each binding energy is calculated as a difference from the same line in a gas, and put on an absolute scale by the measured F 1s at 694.23 eV in HF (as given in Huang, J. Chem. Theory Comput., 20, 7990, 2024). A shift uses no measured value. Against measurements, this study's HSE06 values (r²SCAN's at metals) were off on average by 0.32 eV (28.4%) in 55 shifts of atoms at interfaces or defects (with the right sign in 50 of the 51 of 0.3 eV or more), 0.33 eV (12.1%) in 16 shifts between layers (with the right sign in 16 of the 16 of 0.3 eV or more) and 0.42 eV (42% of a typical shift of 1 eV) in 38 lines counted from another element's or from a metal's Fermi level. Our marks are 25% with nine right signs in ten for each of the first two groups, and 0.5 eV for the third. By those, the first misses. Without GeO₂'s values, whose miss led us to change Ge's PAW file, the first group was 0.29 eV (26.6%) off, and the first misses. 49 more measured values have no calculated one. A measured peak's assignment to a bonding is itself often inferred, and some were measured on another shell, as Ga's and Ge's 3d. As a test of the frozen core, HSE06's shifts between gas molecules were set against all-electron ΔSCF in PySCF: F 1s was, on average over 9 shifts, 0.05 eV (3%) off, mostly too large. Each value is one atom's, in one small model, and atoms of one bonding differ by a few tenths of an eV in a glass. The core is frozen but for the hole."], "members": [{"member": "F in place of O (built at O83), 2.4 Å into the orthorhombic Hf₀.₅Zr₀.₅O₂ from the electrode's outer plane at interface 1: F275, added, with bonds to two Zr", "r²SCAN": 685.61, "LAK": 685.72, "PBEsol": 685.5}, {"member": "F in place of O (built at O250), 1.9 Å into the orthorhombic Hf₀.₅Zr₀.₅O₂ from the electrode's outer plane at interface 2: F275, added, with bonds to two Hf and one W", "r²SCAN": 685.07, "LAK": 685.23, "PBEsol": 685.02}], "agreement": {"margin": 0.1, "all methods": {"on_each_member's_sign": {"agree": 2, "disagree": 0}, "on_each_pair's_order": {"agree": 1, "disagree": 0}}, "LAK against r²SCAN": {"on_each_member's_sign": {"agree": 2, "disagree": 0}, "on_each_pair's_order": {"agree": 1, "disagree": 0}, "mean_difference": 0.135, "mean_absolute_difference_as_percent_of_the_mean_size": 0.0, "mean_absolute_difference_in_changes_between_members_as_percent_of_their_mean_size": 9.3}, "PBEsol against r²SCAN": {"on_each_member's_sign": {"agree": 2, "disagree": 0}, "on_each_pair's_order": {"agree": 1, "disagree": 0}, "mean_difference": -0.08, "mean_absolute_difference_as_percent_of_the_mean_size": 0.0, "mean_absolute_difference_in_changes_between_members_as_percent_of_their_mean_size": 11.1}}}, {"quantity": "the change that the defect makes in an atom's O 1s binding energy, in eV", "methods_and_checks": ["XPS binding energies by ΔSCF in VASP 6.6.1, with plane waves to 420 eV and PAW potentials, in the meta-GGA r²SCAN, the meta-GGA LAK and the GGA PBEsol, each self-consistent. A binding energy is the total energy with one core electron taken from one atom, less the ground state's, with the atoms held. The valence electrons relax about the hole. The hole is spherical and has no spin, and the other core electrons are frozen, so there are no multiplets, spin–orbit splittings, satellites or widths. The structures were relaxed beforehand in our DFT code's r²SCAN. The runs have the one k-point (¼, ¼, 0), 0.2 eV of Gaussian smearing and no spin. The electron goes to the Fermi level, so the cell stays neutral. The hole's periodic images are removed by this study's own model of a Gaussian charge between grounded plates, with the oxide's calculated optical permittivity. The metal's electrons screen the hole, partly on its own atom, whose gain is counted in the bands within about 1 eV of the Fermi level. Holes are made only in the metal and within about 5.5 Å of it, since in so small a cell a further one and its images can pull the oxide's conduction band down to the Fermi level. The defect has the lowest form that a search found near its site, from starts that were built by rule or proposed by learned potentials. It's named as it was built, and its bonds show what it became. Only a few of the added and near atoms have a hole. Most near ones were picked for a bond to an added atom or for the largest change of their potential in our DFT code, so they aren't typical. The Fermi level sets its charge. Its own images are removed by that model too, with the static permittivity and a charge that is fitted to the far atoms' levels. Each binding energy is calculated as a difference from the same line in a gas, and put on an absolute scale by the measured O 1s at 539.9 eV in H₂O (as given in Huang, J. Chem. Theory Comput., 20, 7990, 2024). A shift uses no measured value. Against measurements, this study's HSE06 values (r²SCAN's at metals) were off on average by 0.32 eV (28.4%) in 55 shifts of atoms at interfaces or defects (with the right sign in 50 of the 51 of 0.3 eV or more), 0.33 eV (12.1%) in 16 shifts between layers (with the right sign in 16 of the 16 of 0.3 eV or more) and 0.42 eV (42% of a typical shift of 1 eV) in 38 lines counted from another element's or from a metal's Fermi level. Our marks are 25% with nine right signs in ten for each of the first two groups, and 0.5 eV for the third. By those, the first misses. Without GeO₂'s values, whose miss led us to change Ge's PAW file, the first group was 0.29 eV (26.6%) off, and the first misses. 49 more measured values have no calculated one. A measured peak's assignment to a bonding is itself often inferred, and some were measured on another shell, as Ga's and Ge's 3d. Of the shifts in the first two groups, O's 12 were 0.50 eV (32.1%) off. As a test of the frozen core, HSE06's shifts between gas molecules were set against all-electron ΔSCF in PySCF: O 1s was, on average over 15 shifts, 0.02 eV (1%) off. Each value is one atom's, in one small model, and atoms of one bonding differ by a few tenths of an eV in a glass. The core is frozen but for the hole."], "members": [{"member": "F in place of O (built at O83), 2.4 Å into the orthorhombic Hf₀.₅Zr₀.₅O₂ from the electrode's outer plane at interface 1: O85, 2.4 Å from the defect's centre, with bonds to two Zr and one W", "r²SCAN": 0.31, "LAK": 0.33, "PBEsol": 0.25}, {"member": "F in place of O (built at O250), 1.9 Å into the orthorhombic Hf₀.₅Zr₀.₅O₂ from the electrode's outer plane at interface 2: O273, 2.7 Å from the defect's centre, with bonds to one Hf and one W", "r²SCAN": 0.31, "LAK": 0.37, "PBEsol": 0.22}], "agreement": {"margin": 0.1, "all methods": {"on_each_member's_sign": {"agree": 2, "disagree": 0}, "on_each_pair's_order": {"agree": 0, "disagree": 0, "too_close_to_tell": 1}}, "LAK against r²SCAN": {"on_each_member's_sign": {"agree": 2, "disagree": 0}, "on_each_pair's_order": {"agree": 0, "disagree": 0, "too_close_to_tell": 1}, "mean_difference": 0.04, "mean_absolute_difference_as_percent_of_the_mean_size": 12.9, "mean_absolute_difference_in_changes_between_members_as_percent_of_their_mean_size": null}, "PBEsol against r²SCAN": {"on_each_member's_sign": {"agree": 2, "disagree": 0}, "on_each_pair's_order": {"agree": 0, "disagree": 0, "too_close_to_tell": 1}, "mean_difference": -0.075, "mean_absolute_difference_as_percent_of_the_mean_size": 24.2, "mean_absolute_difference_in_changes_between_members_as_percent_of_their_mean_size": null}}}, {"quantity": "the change that the defect makes in an atom's W 4f binding energy, in eV", "methods_and_checks": ["XPS binding energies by ΔSCF in VASP 6.6.1, with plane waves to 420 eV and PAW potentials, in the meta-GGA r²SCAN, the meta-GGA LAK and the GGA PBEsol, each self-consistent. A binding energy is the total energy with one core electron taken from one atom, less the ground state's, with the atoms held. The valence electrons relax about the hole. The hole is spherical and has no spin, and the other core electrons are frozen, so there are no multiplets, spin–orbit splittings, satellites or widths. The structures were relaxed beforehand in our DFT code's r²SCAN. The runs have the one k-point (¼, ¼, 0), 0.2 eV of Gaussian smearing and no spin. The electron goes to the Fermi level, so the cell stays neutral. The hole's periodic images are removed by this study's own model of a Gaussian charge between grounded plates, with the oxide's calculated optical permittivity. The metal's electrons screen the hole, partly on its own atom, whose gain is counted in the bands within about 1 eV of the Fermi level. Holes are made only in the metal and within about 5.5 Å of it, since in so small a cell a further one and its images can pull the oxide's conduction band down to the Fermi level. The defect has the lowest form that a search found near its site, from starts that were built by rule or proposed by learned potentials. It's named as it was built, and its bonds show what it became. Only a few of the added and near atoms have a hole. Most near ones were picked for a bond to an added atom or for the largest change of their potential in our DFT code, so they aren't typical. The Fermi level sets its charge. Its own images are removed by that model too, with the static permittivity and a charge that is fitted to the far atoms' levels. Each binding energy is calculated as a difference from the same line in a gas, and put on an absolute scale by the measured W 4f₇/₂ at 37.92 eV in W(CO)₆ (as given in Chen, Lawrence Berkeley Laboratory preprint LBL-11443, 1980). A shift uses no measured value. Against measurements, this study's HSE06 values (r²SCAN's at metals) were off on average by 0.32 eV (28.4%) in 55 shifts of atoms at interfaces or defects (with the right sign in 50 of the 51 of 0.3 eV or more), 0.33 eV (12.1%) in 16 shifts between layers (with the right sign in 16 of the 16 of 0.3 eV or more) and 0.42 eV (42% of a typical shift of 1 eV) in 38 lines counted from another element's or from a metal's Fermi level. Our marks are 25% with nine right signs in ten for each of the first two groups, and 0.5 eV for the third. By those, the first misses. Without GeO₂'s values, whose miss led us to change Ge's PAW file, the first group was 0.29 eV (26.6%) off, and the first misses. 49 more measured values have no calculated one. A measured peak's assignment to a bonding is itself often inferred, and some were measured on another shell, as Ga's and Ge's 3d. Of the shifts in the first two groups, W's 3 were 0.08 eV (22%) off, too small. As a test of the frozen core, HSE06's shifts between gas molecules were set against all-electron ΔSCF in PySCF: W 4f was, in one shift, 0.20 eV (5%) too large. Each value is one atom's, in one small model, and atoms of one bonding differ by a few tenths of an eV in a glass. The core is frozen but for the hole."], "members": [{"member": "F in place of O (built at O83), 2.4 Å into the orthorhombic Hf₀.₅Zr₀.₅O₂ from the electrode's outer plane at interface 1: W67, 2.8 Å from the defect's centre, with bonds to seven W and two O", "r²SCAN": -0.12, "LAK": -0.12, "PBEsol": -0.14}, {"member": "F in place of O (built at O250), 1.9 Å into the orthorhombic Hf₀.₅Zr₀.₅O₂ from the electrode's outer plane at interface 2: W5, 3.1 Å from the defect's centre, with bonds to seven W and one O", "r²SCAN": -0.24, "LAK": -0.25, "PBEsol": -0.24}], "agreement": {"margin": 0.1, "all methods": {"on_each_member's_sign": {"agree": 2, "disagree": 0}, "on_each_pair's_order": {"agree": 0, "disagree": 0, "too_close_to_tell": 1}}, "LAK against r²SCAN": {"on_each_member's_sign": {"agree": 2, "disagree": 0}, "on_each_pair's_order": {"agree": 1, "disagree": 0}, "mean_difference": -0.005, "mean_absolute_difference_as_percent_of_the_mean_size": 2.8, "mean_absolute_difference_in_changes_between_members_as_percent_of_their_mean_size": 8.3}, "PBEsol against r²SCAN": {"on_each_member's_sign": {"agree": 2, "disagree": 0}, "on_each_pair's_order": {"agree": 0, "disagree": 0, "too_close_to_tell": 1}, "mean_difference": -0.01, "mean_absolute_difference_as_percent_of_the_mean_size": 5.6, "mean_absolute_difference_in_changes_between_members_as_percent_of_their_mean_size": 16.7}}}]}